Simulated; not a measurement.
{"property": "core-level binding energies and their shifts (XPS)", "surface": "Si₀.₅Ge₀.₅(100)-(2×1), with one Cl on each dimer atom", "species": "NF3 (nitrogen trifluoride), after a reaction on the surface. It is split into FN (bonded to the surface's Ge and Si), F (bonded to the surface's Si) and F (bonded to the surface's Ge). Within the adsorbate 2 F–N bonds opened. Within the slab 2 Ge–Si bonds opened.", "structure_from": "r²SCAN+rVV10 in our DFT code relaxed it, after a search with a learned potential. That search was for the whole adsorbate and met this product on the way, so other products may lie lower, and the barrier to it wasn't calculated. In that functional it lies at -5.18 eV from the clean slab and the free adsorbate.", "series": ["Core levels of the products of the adsorption of fluorinating gases on Si₀.₅Ge₀.₅(100)-(2×1), with one Cl on each dimer atom, changing the gas", "Core levels of the products of the adsorption of the compounds MF3 on Si₀.₅Ge₀.₅(100)-(2×1), with one Cl on each dimer atom, changing the central atom M", "Core levels of the products of the adsorption of NF3 on the Cl-ended (100) faces of Si and Ge, changing the share of Ge", "Core levels of the products of the adsorption of NF3 on Si₀.₅Ge₀.₅(100), changing how the surface is ended"], "slab": "The slab was cut from the bulk crystal, with 7 atomic layers and an H-capped back. The lowest 2 layers and their H are held. Here its cell has 28 Si, 28 Ge, 16 H, 8 Cl, N and 3 F in all, on 1.22 nm², which makes 0.82 of the added species per nm². The alloy is one random arrangement, with each layer half Ge and every dimer Si–Ge, whereas Ge gathers at a real face.", "definition": "A binding energy is the energy that takes one electron out of that atom's core shell, with the other electrons relaxed and the nuclei held, as in the main line of an X-ray photoelectron spectrum (XPS). It counts from the clean face's vacuum level, with the substrate's own lines held where they are on the clean face, as spectra are aligned in practice. A measured spectrum counts from the sample's Fermi level, and so lies several eV lower, so it's the distances between the lines here, the substrate's included, that compare with one. A shift is this line less the other, so that a positive one is a higher binding energy. Its initial-state part is the change in the depth of the shell's Kohn–Sham level without a hole, and its final-state part is the rest, which is negative where the hole is better screened. Satellites, multiplets and vibrations are left out.", "method": "Plane-wave PAW DFT in VASP 6.6.1, in r²SCAN, HSE06 and PBEsol, all on that one structure, with a cutoff of 450 eV, real-space projectors, Gaussian smearing of 0.05 eV, a shifted 2×2 mesh, and the Coulomb kernel cut off across the vacuum. The PAW files are Si_GW, Ge_d, H, Cl_GW, N_GW and F. Each energy is the difference of two self-consistent total energies, with and without the hole (ΔSCF). The hole is spherical and has no spin, and the rest of the core is frozen. The runs have no spin. The electron leaves the slab. Our own classical correction turns the thin slab, with a hole in every cell, into a thick solid with one hole. It treats the hole as a charge in a layered dielectric (after Komsa and Pasquarello, Phys. Rev. Lett. 110, 095505, 2013), whose permittivity is the slab's own answer to a field in r²SCAN. With a hole the bands' fillings are held, with few or no empty bands, so VASP's warnings of too few bands and of their order are expected. The energy is minimised until a step gains under 3 meV, or for at most 16 steps (twice, if those still gain over 30), in PBEsol from the ground state's orbitals, and then in each other functional from the last one's. That aims at the state which grows out of the ground state, though where the hole pulls an empty level down, electrons can drift into it. Ge's 3d shell is in the valence, so a hole in its 3p shell stands in for one in 3d. HSE06 took one point of that mesh, plus r²SCAN's change from there to the whole mesh. Charges are Bader's, from critic2, and count the hole's own. They're only a rough guide to a shift, since a hole makes its atom's basin swell, and the border between two atoms of one element moves easily. So a species' gain of Bader electrons overstates what the hole draws from the slab, most of all where its atom is bonded to the surface. A bond here is a distance within about 0.4 Å of the sum of two covalent radii.", "scale": "The calculation gives only differences, so each functional is made to match one measured line of each element, which no shift depends on: F 1s at 694.31 eV in HF gas (as given by Beach, 1985); N 1s at 405.52 eV in NH3 gas (as given by Jana and Herbert, 2023); Ge 3d5/2 at 36.85 eV in GeH4 gas (our estimate from the unresolved doublet's 36.9 eV in Perry and Jolly, 1973, on a later calibration); Si 2p3/2 at 107.1 eV in SiH4 gas (our estimate from the 107.3 eV that Ozaki et al., 2016 give for Si 2p, which we take for the doublet's centre).", "known_errors": "Our lab check was on bare and ended faces of Si, Ge, diamond and SiC, small organic molecules on Si and Ge, and bare III–V faces. r²SCAN missed 31 measured shifts between two lines of one element in one sample by 0.12 eV on average, or 25% of their mean size (HSE06 by 0.12 eV and PBEsol by 0.14 eV), and by 0.6 at most, and had the right sign in 24 of the 25 of 0.2 eV or more. It missed 6 distances between lines of unlike elements by 0.17 eV on average, or 0.06% (HSE06 by 0.16 eV and PBEsol by 0.24 eV), and by 0.3 at most. In a change of those from one species or surface to another it missed by 0.23 eV, or 25% of the changes' mean size. That met our own marks. On the molecules by which we chose the PAW files, r²SCAN's shifts differed on average from those of all-electron PySCF, whose whole core relaxes, by 0.03 eV for F (3%; 8 molecules; 0.01 eV in the final-state part alone), 0.04 eV for N (1%; 8 molecules; 0.02 eV in the final-state part alone), 0.04 eV for Ge (1%; 5 molecules; 0.10 eV in the final-state part alone) and 0.18 eV for Si (7%; 6 molecules; 0.11 eV in the final-state part alone). In tests on a few insulators and semiconductors, a line moved by 0.03 eV on average and 0.16 at most with the holes twice as far apart, at the same coverage (21 holes, in PBEsol); by 0.03 eV on average and 0.10 at most with a thicker slab (9 holes, in PBEsol); by 0.01 eV on average and 0.08 at most with a finer k-mesh (15 holes, in PBEsol); by 0.03 eV on average and 0.13 at most with a cutoff of 600 eV and exact projectors (9 holes, in r²SCAN). Between our thin slabs of one compound, the distance of the substrate's own lines from each other varies by up to about 0.4 eV (0.7 in SrTiO₃). No shift of a surface species from a free molecule was checked against measurements, and such a one also has the error of the face's vacuum level. The lines are for this coverage, and include the field of the species in the other cells. In three PBEsol tests outside metals, a quarter of the coverage moved a line by 0.14 to 0.37 eV, or 14 to 27% of the species' change to the vacuum level. A line also depends on its structure: bonds 0.02 Å shorter moved one molecule's Hf 4f by 0.22 eV.", "substrate": {"about": "Its own lines are of a hole on one atom near the clean slab's middle, which is only 6 Å under its outermost atoms, moved by their initial-state shifts to the mean of that element's atoms there.", "binding_energy_eV": {"Si 2p3/2": {"r²SCAN": 105.31, "HSE06": 105.43, "PBEsol": 105.36}, "Ge 3d5/2": {"r²SCAN": 34.98, "HSE06": 35.11, "PBEsol": 34.96}}, "standard_deviation_of_those_atoms'_levels_in_r²SCAN_eV": {"Si": 0.14, "Ge": 0.1}, "electronic_permittivity_in_the_slab's_middle_in_r²SCAN": 12.4, "change_of_the_vacuum_level_from_the_clean_face's_in_r²SCAN_eV": 0.12}, "lines": [{"line": "F 1s", "atom": "F1", "which_is": "F, bonded to Si of the surface", "atoms_like_it_with_itself": 1, "bond_lengths_ang": {"surface Si": [1.63]}, "height_over_the_clean_face's_outermost_heavy_atom_ang": -2.3, "binding_energy_eV": {"r²SCAN": 691.55, "HSE06": 691.49, "PBEsol": 691.38}, "shifts": [{"from": "free NF3's F bonded to N", "eV": {"r²SCAN": -3.24, "HSE06": -3.37, "PBEsol": -3.39}, "initial-state_part_in_r²SCAN_eV": -0.71, "final-state_part_in_r²SCAN_eV": -2.53}], "in_r²SCAN": {"bader_charge_without_and_with_the_hole_e": [-0.88, -0.1], "species'_gain_of_bader_electrons_with_the_hole": 0.22, "correction_for_the_hole's_images_already_included_eV": 2.38}}, {"line": "N 1s", "atom": "N2", "which_is": "N in FN, bonded to F, and to Si and Ge of the surface", "atoms_like_it_with_itself": 1, "bond_lengths_ang": {"F": [1.45], "surface Si": [1.73], "surface Ge": [1.85]}, "height_over_the_clean_face's_outermost_heavy_atom_ang": -1.6, "doubt": "Its energy was slow to settle, probably as electrons drifted into a level that the hole pulls down. So every functional's value may include some or all of that transfer, and a measured line may be split, or lie higher. ", "binding_energy_eV": {"r²SCAN": 404.75, "HSE06": 405.0, "PBEsol": 404.74}, "shifts": [{"from": "free NF3's N bonded to 3 F", "eV": {"r²SCAN": -9.46, "HSE06": -9.52, "PBEsol": -9.39}, "initial-state_part_in_r²SCAN_eV": -5.31, "final-state_part_in_r²SCAN_eV": -4.15}], "in_r²SCAN": {"bader_charge_without_and_with_the_hole_e": [-1.01, -0.85], "species'_gain_of_bader_electrons_with_the_hole": 0.63, "correction_for_the_hole's_images_already_included_eV": 2.43}}, {"line": "F 1s", "atom": "F3", "which_is": "F, bonded to Ge of the surface", "atoms_like_it_with_itself": 1, "bond_lengths_ang": {"surface Ge": [1.77]}, "height_over_the_clean_face's_outermost_heavy_atom_ang": -0.4, "binding_energy_eV": {"r²SCAN": 690.0, "HSE06": 689.94, "PBEsol": 689.91}, "shifts": [{"from": "free NF3's F bonded to N", "eV": {"r²SCAN": -4.8, "HSE06": -4.91, "PBEsol": -4.86}, "initial-state_part_in_r²SCAN_eV": -2.11, "final-state_part_in_r²SCAN_eV": -2.69}], "in_r²SCAN": {"bader_charge_without_and_with_the_hole_e": [-0.74, -0.03], "species'_gain_of_bader_electrons_with_the_hole": 0.27, "correction_for_the_hole's_images_already_included_eV": 2.55}}, {"line": "F 1s", "atom": "F4", "which_is": "F in FN, bonded to N", "atoms_like_it_with_itself": 1, "bond_lengths_ang": {"N": [1.45]}, "height_over_the_clean_face's_outermost_heavy_atom_ang": -0.8, "doubt": "Its energy was slow to settle, probably as electrons drifted into a level that the hole pulls down. So every functional's value may include some or all of that transfer, and a measured line may be split, or lie higher. ", "binding_energy_eV": {"r²SCAN": 690.95, "HSE06": 691.04, "PBEsol": 690.88}, "shifts": [{"from": "free NF3's F bonded to N", "eV": {"r²SCAN": -3.84, "HSE06": -3.81, "PBEsol": -3.89}, "initial-state_part_in_r²SCAN_eV": -0.41, "final-state_part_in_r²SCAN_eV": -3.43}], "in_r²SCAN": {"bader_charge_without_and_with_the_hole_e": [-0.38, 0.1], "species'_gain_of_bader_electrons_with_the_hole": 0.57, "correction_for_the_hole's_images_already_included_eV": 2.45}}, {"line": "Ge 3d5/2", "atom": "Ge5", "which_is": "surface Ge bonded to Cl and Si, and to F and N of the species", "atoms_like_it_with_itself": 1, "bond_lengths_ang": {"Cl": [2.11], "Si": [2.43], "species F": [1.77], "species N": [1.85]}, "height_over_the_clean_face's_outermost_heavy_atom_ang": -1.2, "binding_energy_eV": {"r²SCAN": 36.75, "HSE06": 36.91, "PBEsol": 36.55}, "shifts": [{"from": "the substrate's own line", "eV": {"r²SCAN": 1.76, "HSE06": 1.8, "PBEsol": 1.59}, "initial-state_part_in_r²SCAN_eV": 1.02, "final-state_part_in_r²SCAN_eV": 0.74}], "in_r²SCAN": {"bader_charge_without_and_with_the_hole_e": [1.51, 1.53], "correction_for_the_hole's_images_already_included_eV": 2.48}}, {"line": "Si 2p3/2", "atom": "Si6", "which_is": "surface Si bonded to Si and 2 Ge, and to F of the species", "atoms_like_it_with_itself": 1, "bond_lengths_ang": {"Si": [2.34], "Ge": [2.36, 2.4], "species F": [1.63]}, "height_over_the_clean_face's_outermost_heavy_atom_ang": -3.3, "binding_energy_eV": {"r²SCAN": 106.29, "HSE06": 106.42, "PBEsol": 106.23}, "shifts": [{"from": "the substrate's own line", "eV": {"r²SCAN": 0.98, "HSE06": 0.98, "PBEsol": 0.87}, "initial-state_part_in_r²SCAN_eV": 0.64, "final-state_part_in_r²SCAN_eV": 0.34}], "in_r²SCAN": {"bader_charge_without_and_with_the_hole_e": [0.98, 0.12], "correction_for_the_hole's_images_already_included_eV": 2.33}}, {"line": "Si 2p3/2", "atom": "Si7", "which_is": "surface Si bonded to Cl and 2 Ge, and to N of the species", "atoms_like_it_with_itself": 1, "bond_lengths_ang": {"Cl": [2.04], "Ge": [2.35, 2.4], "species N": [1.73]}, "height_over_the_clean_face's_outermost_heavy_atom_ang": -1.9, "binding_energy_eV": {"r²SCAN": 106.46, "HSE06": 106.58, "PBEsol": 106.36}, "shifts": [{"from": "the substrate's own line", "eV": {"r²SCAN": 1.15, "HSE06": 1.14, "PBEsol": 0.99}, "initial-state_part_in_r²SCAN_eV": 0.65, "final-state_part_in_r²SCAN_eV": 0.5}], "in_r²SCAN": {"bader_charge_without_and_with_the_hole_e": [1.75, 1.05], "correction_for_the_hole's_images_already_included_eV": 2.4}}], "agreement_of_the_functionals": {"shifts_whose_sign_they_agree_on": 7, "shifts_whose_sign_they_disagree_on": 0, "their_mean_span": "0.14 eV, or 4% of the shifts' mean size"}, "clean_face's_top_atoms'_binding_energies_in_r²SCAN_eV": ["Si bonded to Cl and 3 Ge, 2.0 Å deep: 106.12", "Ge bonded to Cl, 2 Ge and Si, 2.0 Å deep: 35.53", "Si bonded to Cl, Si and 2 Ge, 2.1 Å deep: 106.08", "Ge bonded to Cl, 2 Si and Ge, 2.1 Å deep: 35.53", "Ge bonded to Cl and 3 Si, 2.1 Å deep: 35.52", "Si bonded to Cl, 2 Si and Ge, 2.1 Å deep: 106.07"], "structure": {"about": "In Å, with z along the outward normal. The atoms with lines are numbered, and the rest of the species and the slab's nearest atoms follow.", "cell_ang": [[11.067, 0.0, 0.0], [0.0, 11.067, 0.0], [0.0, 0.0, 22.0]], "atoms": ["F1 0.00 0.00 0.00", "N2 1.34 -2.18 0.78", "F3 -0.53 -3.73 1.92", "F4 2.07 -1.21 1.56", "Ge5 -0.47 -2.14 1.15", "Si6 1.19 0.52 -0.99", "Si7 2.36 -3.53 0.39", "Cl 3.20 -4.46 1.99", "Cl -0.89 -0.86 2.77", "Si 2.99 1.34 0.26", "Ge 3.89 -2.34 -0.95", "Ge -0.20 1.87 -2.35", "Ge 2.41 -1.01 -2.37", "Ge 1.05 -5.07 -0.90", "Si -1.75 -2.56 -0.88", "Ge -0.88 -6.01 0.34", "Si -2.73 -4.36 0.28", "Cl -3.50 -3.75 2.08", "Cl -0.38 -6.75 2.30", "Ge 4.76 -0.39 0.26", "Cl 2.49 1.90 2.16", "Cl 5.28 -0.84 2.30"]}, "run_times": ["the ground state of a slab in VASP, in PBEsol and then r²SCAN, with its answer to a field (84 atoms): 858 s on 16 vCPUs (AMD EPYC).", "the ground state of a slab in VASP, in PBEsol and then r²SCAN and then HSE06 (84 atoms): 1,507 s on 16 vCPUs (AMD EPYC).", "a core hole of a slab in VASP, in PBEsol and then r²SCAN, 7 runs (84 atoms): 371 to 730 s each on 16 vCPUs (AMD EPYC, Intel Xeon).", "a core hole of a slab in VASP, in PBEsol and then r²SCAN and then HSE06, 7 runs (84 atoms): 955 to 1,632 s each on 16 vCPUs (AMD EPYC, Intel Xeon)."]}